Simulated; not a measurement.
{"formula": "CaPdVO5", "space_group": "P-1", "property": "orbital make-up of the electronic states", "method": {"name": "r²SCAN, with Löwdin's projections of the states", "program": "our DFT code", "known_error": "In our tests on 61 crystals, our DFT code and VASP agreed within 0.05 eV on a centre and 1 point on a share nine times in ten, but another choice of orbitals often changes a share by 10 to 60% of itself, and typically moves a centre by 0.1 eV, or by 0.3 for an early metal's d and 0.7 for a metal's p."}, "notes": ["Our DFT code projects the states on free atoms' orbitals, made orthogonal by Löwdin's method, and our own script averages over energy, so counts and shares are approximate.", "A shell's centre is the mean energy of the middle 80% of its filled states, over all its element's atoms, and its marks are the means around their 10% and 90% points. Its count includes its share of the bonds, so a formally empty shell has one too.", "What a shell has below the lowest energy that is counted, as in the 2s bands of N, O and F, is left out, so its count can be short.", "Energies are from the valence-band top, and states are counted down to −12 eV. A shell may have gaps between its marks, so its centre is a mean and needn't be a level. Weight in a distant band can pull a mark far out, and the centre too.", "The shares of the highest filled and the lowest empty state are means over any states that are degenerate with them. Those within 0.3 eV can differ, since a flatter band nearby can outweigh that state.", "The rest of the states lies in shells that aren't named, such as most elements' outer s, or in no orbital, as between the atoms. Most metals' empty p shells aren't projected on, so their neighbours' counts and shares take in part of that weight.", "The empty d shell of Ca is projected on for the shares, and not for the counts.", "The d shell of Ca is wide enough to take in part of the neighbours' states, so its weight in the filled states can be too high.", "The remaining notes are on the crystal's structure and ground state.", "r²SCAN can choose the wrong magnetic order, or give one to a crystal that really has none."], "caution": "The crystal's structure or ground state is in some doubt; see the notes after the results.", "structure": {"cell": {"a": 5.681, "b": 6.022, "c": 6.915, "alpha": 107.04, "beta": 97.72, "gamma": 111.11}, "sites": [["Ca", "2i", 0.3541, 0.6986, 0.2341], ["Pd", "1a", 0, 0, 0], ["Pd", "1b", 0, 0, 0.5], ["V", "2i", 0.3284, 0.6583, 0.7459], ["O", "2i", 0.0694, 0.6502, 0.852], ["O", "2i", 0.085, 0.9125, 0.2418], ["O", "2i", 0.2862, 0.3588, 0.5925], ["O", "2i", 0.3704, 0.8475, 0.606], ["O", "2i", 0.3992, 0.2428, 0.0451]], "relaxed_in": "r²SCAN", "starting_structure": "a calculated one from the Alexandria database"}, "values": {"filled_shells": {"Pd 4d": {"electrons_per_atom": 8.1, "centre_eV": -2.98, "lower_mark_eV": -6.0, "upper_mark_eV": -0.5}, "V 3d": {"electrons_per_atom": 3.0, "centre_eV": -4.38, "lower_mark_eV": -5.6, "upper_mark_eV": -2.3}, "O 2p": {"electrons_per_atom": 4.9, "centre_eV": -3.53, "lower_mark_eV": -5.5, "upper_mark_eV": -1.4}}, "shares_within_0.3_eV_of_the_valence_band_top_percent": {"Pd 4d": 50, "O 2p": 39, "V 3d": 5, "Ca 3d": 1, "the rest": 6}, "shares_within_0.3_eV_of_the_conduction_band_bottom_percent": {"O 2p": 56, "Pd 4d": 38, "V 3d": 2, "Ca 3d": 1, "the rest": 3}, "shares_of_the_highest_filled_state_percent": {"Pd 4d": 54, "O 2p": 35, "V 3d": 3, "Ca 3d": 1, "the rest": 7}, "shares_of_the_lowest_empty_state_percent": {"O 2p": 55, "Pd 4d": 39, "V 3d": 1, "Ca 3d": 1, "the rest": 3}}, "ground_state": {"method": "r²SCAN", "program": "our DFT code", "energy_above_hull_meV_per_atom": 82, "magnetic_order": "antiferromagnetic", "kind_of_order_is_decided_in_this_method": false}, "notes_on_the_results": {"notes": ["The remaining notes are on the crystal's structure and ground state.", "The crystal's relaxation began in space group C2/c with 16 atoms in the primitive cell, and didn't keep that symmetry.", "Against the structure on which the magnetic orders were first compared, the lowest one's relaxation strains the crystal by up to 6.0% and shifts atoms by up to 0.31 Å.", "Without a U, the gap in r²SCAN of a compound with moments on an open d shell can be several times too narrow."]}, "run_times": {"this_property": ["Our DFT code, r²SCAN single point with density of states, 2 runs (32 atoms, 75 k-points, 540-point k-mesh for the density of states, spin-polarised): 4.5 min each on 16 vCPUs (AMD EPYC).", "Of these, the runs added for the analysis of the shells (methods run: r²SCAN) used 72 vCPU-minutes.", "Of these, the runs added for the analysis of the band edges (methods run: r²SCAN) used 73 vCPU-minutes.", "A calculation may also rest on runs that weren't added for it."]}}